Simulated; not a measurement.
{"formula": "Sr2Au4Al3Ge", "space_group": "P-4m2", "property": "orbital make-up of the electronic states", "method": {"name": "r²SCAN, with Löwdin's projections of the states", "program": "our DFT code", "known_error": "In our tests on 61 crystals, our DFT code and VASP agreed within 0.05 eV on a centre and 1 point on a share nine times in ten, but another choice of orbitals often changes a share by 10 to 60% of itself, and typically moves a centre by 0.1 eV, or by 0.3 for an early metal's d and 0.7 for a metal's p."}, "notes": ["Our DFT code projects the states on free atoms' orbitals, made orthogonal by Löwdin's method, and our own script averages over energy, so counts and shares are approximate.", "A shell's centre is the mean energy of the middle 80% of its filled states, over all its element's atoms, and its marks are the means around their 10% and 90% points. Its count includes its share of the bonds, so a formally empty shell has one too.", "Energies are from the Fermi level, and states are counted down to −12 eV, or −17 for Al 3p, Ge 4s and Ge 4p. A shell may have gaps between its marks, so its centre is a mean and needn't be a level. Weight in a distant band can pull a mark far out, and the centre too.", "Densities of states are of both spins, and are converged to about 5%, except beside narrow peaks and in dips. Those at the Fermi level are averaged over about 0.1 eV, so beside a steep edge they take in its tail.", "The rest of the states lies in shells that aren't named, such as most elements' outer s, or in no orbital, as between the atoms. Most metals' empty p shells aren't projected on, so their neighbours' counts and shares take in part of that weight.", "The empty d shell of Sr is projected on for the shares, and not for the counts.", "The d shell of Sr is wide enough to take in part of the neighbours' states, so its weight at the Fermi level can be too high.", "These states are calculated without spin–orbit coupling, which would split Au 5d."], "structure": {"cell": {"a": 4.491, "c": 10.548}, "sites": [["Sr", "2g", 0, 0.5, 0.2521], ["Au", "1a", 0, 0, 0], ["Au", "1b", 0.5, 0.5, 0], ["Au", "2g", 0, 0.5, 0.6335], ["Al", "1c", 0.5, 0.5, 0.5], ["Al", "2g", 0, 0.5, 0.8776], ["Ge", "1d", 0, 0, 0.5]], "relaxed_in": "r²SCAN", "starting_structure": "a calculated one from the Alexandria database"}, "values": {"filled_shells": {"Au 5d": {"electrons_per_atom": 9.6, "centre_eV": -5.39, "lower_mark_eV": -6.5, "upper_mark_eV": -4.1}, "Al 3p": {"electrons_per_atom": 2.5, "centre_eV": -3.08, "lower_mark_eV": -6.9, "upper_mark_eV": -0.4}, "Ge 4s": {"electrons_per_atom": 1.6, "centre_eV": -8.61, "lower_mark_eV": -10.6, "upper_mark_eV": -2.8}, "Ge 4p": {"electrons_per_atom": 3.1, "centre_eV": -3.33, "lower_mark_eV": -6.9, "upper_mark_eV": -0.7}}, "states_at_the_fermi_level_per_eV_per_atom": 0.36, "mean_states_per_eV_per_atom_in_ranges_from_the_fermi_level": {"−1.5 to 0 eV": 0.4, "−0.3 to 0 eV": 0.36, "0 to 0.3 eV": 0.44, "0 to 1.5 eV": 0.37}, "shares_at_the_fermi_level_percent": {"Al 3p": 40, "Sr 4d": 25, "Au 5d": 10, "Ge 4p": 8, "Ge 4s": 1, "the rest": 16}, "states_at_the_fermi_level_per_eV_per_atom_of_its_element": {"Sr 4d": 0.44, "Au 5d": 0.087, "Al 3p": 0.49, "Ge 4s": 0.051, "Ge 4p": 0.27}}, "ground_state": {"method": "r²SCAN", "program": "our DFT code", "energy_above_hull_meV_per_atom": 55, "magnetic_order": "none"}, "notes_on_the_results": {"notes": ["Within 1.5 eV of the Fermi level the density of states, per eV and atom and averaged over about 0.1 eV, is highest (0.47) at +0.25 eV. Within 1.5 eV of the Fermi level it is lowest (0.28) at the upper end of that range."]}, "run_times": {"this_property": ["Our DFT code, r²SCAN single point with density of states, 2 runs (10 atoms, 256 k-points, 1,575-point k-mesh for the density of states): 29 to 45 s each on 16 vCPUs (AMD EPYC).", "Of these, the runs added for the analysis of the shells (methods run: r²SCAN) used 12 vCPU-minutes.", "Of these, the runs added for the analysis of the Fermi level (methods run: r²SCAN) used 7.7 vCPU-minutes.", "A calculation may also rest on runs that weren't added for it."]}}